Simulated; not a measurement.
{"formula": "K2USe3", "space_group": "C2/m", "property": "orbital make-up of the electronic states", "method": {"name": "r²SCAN+rVV10, with Löwdin's projections of the states", "program": "our DFT code", "known_error": "In our tests on 61 crystals, our DFT code and VASP agreed within 0.05 eV on a centre and 1 point on a share nine times in ten, but another choice of orbitals often changes a share by 10 to 60% of itself, and typically moves a centre by 0.1 eV, or by 0.3 for an early metal's d and 0.7 for a metal's p."}, "notes": ["Our DFT code projects the states on free atoms' orbitals, made orthogonal by Löwdin's method, and our own script averages over energy, so counts and shares are approximate.", "A shell's centre is the mean energy of the middle 80% of its filled states, over all its element's atoms, and its marks are the means around their 10% and 90% points. Its count includes its share of the bonds, so a formally empty shell has one too.", "Energies are from the Fermi level, and states are counted down to −12 eV, or −17 for K 3p, U 6d and Se 4p. A shell may have gaps between its marks, so its centre is a mean and needn't be a level. Weight in a distant band can pull a mark far out, and the centre too.", "In reality the 5f states of U are much changed by spin–orbit coupling and by correlation, which are left out, so their figures are only a rough guide.", "Densities of states are of both spins, and are converged to about 5%, except beside narrow peaks and in dips. Those at the Fermi level are averaged over about 0.1 eV, so beside a steep edge they take in its tail.", "The empty d shell of K isn't projected on, though those of Ca, Sr and Ba are. So the other atoms' figures take in part of that weight, and can read up to about a fifth higher than they would beside one of those three.", "The rest of the states lies in shells that aren't named, such as most elements' outer s, or in no orbital, as between the atoms. Most metals' empty p shells aren't projected on, so their neighbours' counts and shares take in part of that weight.", "The d shell of U is wide enough to take in part of the neighbours' states, so its weight in the filled states and at the Fermi level can be too high.", "These states are calculated without spin–orbit coupling, which would split Se 4p.", "The remaining notes are on the crystal's structure and ground state.", "A partly filled 5f shell has several states in r²SCAN, and a calculation can end in one that is up to 0.1 eV per atom above the lowest, with another gap and another ranking of the magnetic orders.", "The ground state's moments on uranium are the spins alone, without the orbital moments that spin–orbit coupling brings. The real moments on uranium, and their order, may be quite different, or they may vanish.", "r²SCAN puts the filled 5f levels of uranium too high and the empty ones too low, which can close a gap, and then makes its magnetic order unreliable.", "The ground state's two gaps alone don't show whether spin–orbit coupling has inverted the bands.", "r²SCAN+rVV10 can give a metal moments that are too large, or that the real one lacks, and can choose the wrong order."], "caution": "The crystal's structure or ground state is in some doubt; see the notes after the results.", "values": {"filled_shells": {"K 3p": {"electrons_per_atom": 6.0, "centre_eV": -14.17, "lower_mark_eV": -14.4, "upper_mark_eV": -13.6}, "U 6d": {"electrons_per_atom": 2.3, "centre_eV": null, "lower_mark_eV": null, "upper_mark_eV": -2.3}, "U 5f": {"electrons_per_atom": 2.9, "centre_eV": -0.99, "lower_mark_eV": -2.3, "upper_mark_eV": -0.2}, "Se 4p": {"electrons_per_atom": 4.7, "centre_eV": -2.53, "lower_mark_eV": -3.6, "upper_mark_eV": -1.7}}, "states_at_the_fermi_level_per_eV_per_atom": 0.16, "mean_states_per_eV_per_atom_in_ranges_from_the_fermi_level": {"−1.5 to 0 eV": 0.22, "−0.3 to 0 eV": 0.29, "0 to 0.3 eV": 0.2, "0 to 1.5 eV": 0.6}, "shares_at_the_fermi_level_percent": {"U 5f": 80, "Se 4p": 12, "U 6d": 5, "the rest": 3}, "states_at_the_fermi_level_per_eV_per_atom_of_its_element": {"U 6d": 0.046, "U 5f": 0.78, "Se 4p": 0.037}}, "structure": {"cell": {"a": 7.506, "b": 12.979, "c": 7.936, "beta": 108.52}, "sites": [["K", "2a", 0, 0, 0], ["K", "2d", 0, 0.5, 0.5], ["K", "4g", 0, 0.3455, 0], ["U", "4h", 0, 0.1678, 0.5], ["Se", "4i", 0.2021, 0, 0.7093], ["Se", "8j", 0.2428, 0.1851, 0.2868]], "relaxed_in": "r²SCAN+rVV10", "starting_structure": "a calculated one, made by putting other elements into a structure from the Materials Project or the Crystallography Open Database and relaxing it with the learned potential PET-OMat"}, "ground_state": {"method": "r²SCAN+rVV10", "program": "our DFT code", "energy_above_hull_meV_per_atom": 0, "magnetic_order": "ferromagnetic", "kind_of_order_is_decided_in_this_method": false}, "notes_on_the_results": {"notes": ["Part of U 6d lies far down, among the s bands, which pull its lower mark down to −12.6 eV, and can pull its centre too, which comes out at −4.24 eV, so neither is given as a value.", "Within 1.5 eV of the Fermi level the density of states, per eV and atom and averaged over about 0.1 eV, is highest (2.38) at the upper end of that range. Unaveraged, it is under 0.002, as in a gap or a very light band, from about −1.53 to −0.83 eV.", "The remaining notes are on the crystal's structure and ground state.", "The magnetic order is undecided, since an order that lay near or below parallel spins in rougher runs has no final run on this structure.", "The ground state's bands, in r²SCAN+rVV10, touch or overlap only slightly, and that functional can close a real gap."]}, "run_times": {"this_property": ["Our DFT code, r²SCAN+rVV10 single point with density of states (24 atoms, 80 k-points, 432-point k-mesh for the density of states, spin-polarised): 7.8 min on 16 vCPUs (AMD EPYC)."]}}